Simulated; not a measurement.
{"formula": "Ba2IrAuZn6", "space_group": "Fm-3m", "property": "Bader charges", "method": {"name": "r²SCAN, with Bader's analysis of the density", "program": "our DFT code", "known_error": "In our tests on over 100 crystals, our DFT code's and VASP's mean charges of an element differed by 0.01 e in the median, and by about 0.3 e at most, in perchlorates, where our DFT code's match a calculation with all the electrons."}, "notes": ["A Bader charge is not an oxidation state: in a salt it's usually smaller, and in an alloy it also counts how the atoms share the space.", "Our own script averages the atoms' charges, and gives any maximum of the density on a bond between two like atoms of a non-metal or metalloid to those atoms.", "Electrons between the atoms, as in an electride, count as an atom's unless the density has a maximum there.", "The values leave out spin–orbit coupling."], "values": {"mean_charges_e": {"Ba": 1.26, "Ir": -1.41, "Au": -1.35, "Zn": 0.04}, "mean_basin_volumes_Å3": {"Ba": 28.6, "Ir": 26.5, "Au": 27.5, "Zn": 20.8}}, "structure": {"cell": {"a": 9.814}, "sites": [["Ba", "8c", 0.25, 0.25, 0.25], ["Ir", "4a", 0, 0, 0], ["Au", "4b", 0.5, 0.5, 0.5], ["Zn", "24e", 0.2459, 0, 0]], "relaxed_in": "r²SCAN", "starting_structure": "a calculated one from the Alexandria database"}, "ground_state": {"method": "r²SCAN", "program": "our DFT code", "energy_above_hull_meV_per_atom": 57, "magnetic_order": "none"}, "run_times": {"this_property": ["Our DFT code, r²SCAN single point with Bader charges (10 atoms, 7×7×7 k-mesh): 17 s on 4 vCPUs (Intel Xeon)."]}}